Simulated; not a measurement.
{"formula": "Ca2SnMoO6", "space_group": "P2_1/c", "property": "electric field gradients and quadrupole couplings", "method": {"name": "r²SCAN", "program": "dft", "known_error": "In our tests on 74 crystals, none a known magnet or with a U, 83 quadrupole couplings lay typically 10% from the measured ones, but small ones can be far off, and in four salts with nearly degenerate d orbitals Fe's Mössbauer splittings were mostly 1.6 to 3 times too large."}, "notes": ["The gradients are for atoms at rest. Vzz is the tensor's principal value of largest size. A coupling is the size of eQVzz/h, for the isotope's tabulated quadrupole moment Q (Stone, IAEA, INDC(NDS)-0833, 2021). A site's number counts its element's sites in the structure's order.", "Spin–orbit coupling is left out, which can move the gradients at and beside Sn. In our tests it moved some heavy elements' by next to nothing, and Bi's in Bi₂Se₃ by over half.", "The gradients are those of the magnetic state, whose order, uneven filling of the orbitals or slight distortion can give a site a gradient or an asymmetry that the structure's symmetry forbids. Where it makes a site's atoms differ, the largest is given. An NQR line leaves out the hyperfine field of that order, which would split it.", "The remaining notes are on the crystal's structure and ground state.", "r²SCAN can choose the wrong magnetic order, or give one to a crystal that really has none."], "caution": "The crystal's structure or ground state is in some doubt; see the notes after the results.", "values": {"sites": {"Ca": {"Vzz_1e21_V_per_m2": -2.42, "asymmetry": 0.08, "isotope": "43Ca", "quadrupole_coupling_size_MHz": 2.39, "highest_NQR_line_MHz": 0.511}, "Sn": {"Vzz_1e21_V_per_m2": -5.77, "asymmetry": 0.54}, "Mo": {"Vzz_1e21_V_per_m2": -10.4, "asymmetry": 0.21, "isotope": "95Mo", "quadrupole_coupling_size_MHz": 5.53, "highest_NQR_line_MHz": 1.64}, "O1": {"Vzz_1e21_V_per_m2": 6.02, "asymmetry": 0.4, "Vzz_axis": "towards a neighbouring Sn", "isotope": "17O", "quadrupole_coupling_size_MHz": 3.72, "highest_NQR_line_MHz": 1.09}, "O2": {"Vzz_1e21_V_per_m2": 6.07, "asymmetry": 0.62, "Vzz_axis": "towards a neighbouring Sn", "isotope": "17O", "quadrupole_coupling_size_MHz": 3.76, "highest_NQR_line_MHz": 1.06}, "O3": {"Vzz_1e21_V_per_m2": 7.57, "asymmetry": 0.07, "Vzz_axis": "towards a neighbouring Sn", "isotope": "17O", "quadrupole_coupling_size_MHz": 4.68, "highest_NQR_line_MHz": 1.4}}}, "structure": {"cell": {"a": 5.463, "b": 5.714, "c": 9.493, "beta": 124.65}, "sites": [["Ca", "4e", 0.2653, 0.0546, 0.7497], ["Sn", "2a", 0, 0, 0], ["Mo", "2d", 0.5, 0, 0.5], ["O", "4e", 0.1536, 0.0389, 0.2548], ["O", "4e", 0.2519, 0.6975, 0.05], ["O", "4e", 0.3552, 0.1972, 0.0544]], "relaxed_in": "r²SCAN", "starting_structure": "a calculated one from the Alexandria database"}, "ground_state": {"method": "r²SCAN", "program": "dft", "energy_above_hull_meV_per_atom": 87, "magnetic_order": "ferromagnetic"}, "notes_on_the_results": {"notes": ["By Löwdin's projections, O1's p orbital along the axis of Vzz holds 1.57 electrons, and the two across it 1.73 each on average; O2's p orbital along the axis of Vzz holds 1.57 electrons, and the two across it 1.73 each on average; O3's p orbital along the axis of Vzz holds 1.56 electrons, and the two across it 1.75 each on average. These counts move charge from anions to cations, so they compare only between sites with like neighbours, and to about 0.03 electron. In our tests an imbalance of under 0.2 electron followed the gradient poorly.", "The remaining notes are on the crystal's structure and ground state.", "Without a U, the gap in r²SCAN of a compound with moments on an open d shell can be several times too narrow."]}, "run_times": {"this_property": ["r²SCAN single point with electric field gradients (20 atoms, 192 k-points, spin-polarised): 33 s on 16 vCPUs (AMD EPYC).", "r²SCAN single point (20 atoms, 192 k-points, spin-polarised): 43 s on 16 vCPUs (AMD EPYC).", "Together these used 20 vCPU-minutes."]}}